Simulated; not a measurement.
{"formula": "KSn2(AsO4)3", "space_group": "R-3c", "property": "electric field gradients and quadrupole couplings", "method": {"name": "r²SCAN", "program": "dft", "known_error": "In our tests on 74 crystals, 83 quadrupole couplings of various elements lay typically 10% from the measured ones, and within 25% four times in five, though small ones can be far off."}, "notes": ["The gradients are for atoms at rest. Vzz is the tensor's principal value of largest size. A coupling is the size of eQVzz/h, for the isotope's tabulated quadrupole moment Q (Stone, IAEA, INDC(NDS)-0833, 2021). A site's number counts its element's sites in the structure's order.", "Spin–orbit coupling is left out, which can move the gradients at and beside Sn. In our tests it moved some heavy elements' by next to nothing, and Bi's in Bi₂Se₃ by over half.", "The remaining notes are on the crystal's structure and ground state.", "The gap in r²SCAN is typically 20 to 30% too narrow, by our tests."], "caution": "The crystal's structure or ground state is in some doubt; see the notes after the results.", "structure": {"cell": {"a": 8.87, "c": 24.298}, "sites": [["K", "6b", 0, 0, 0], ["Sn", "12c", 0, 0, 0.1491], ["As", "18e", 0.2828, 0, 0.25], ["O", "36f", 0.0323, 0.1895, 0.905], ["O", "36f", 0.0637, 0.2157, 0.1945]], "relaxed_in": "r²SCAN", "starting_structure": "a calculated one from the Materials Cloud three-dimensional crystals database, as copied in the data set Massive Atomic Diversity"}, "values": {"sites": {"K": {"Vzz_1e21_V_per_m2": -3.48, "asymmetry": 0.0, "isotope": "39K", "quadrupole_coupling_size_MHz": 5.08, "highest_NQR_line_MHz": 2.54}, "Sn": {"Vzz_1e21_V_per_m2": -0.79, "asymmetry": 0.0}, "As": {"Vzz_1e21_V_per_m2": -0.97, "asymmetry": 0.08, "Vzz_axis": "at 39° to its shortest bond (to O)", "isotope": "75As", "quadrupole_coupling_size_MHz": 7.32, "highest_NQR_line_MHz": 3.66}, "O1": {"Vzz_1e21_V_per_m2": 15.2, "asymmetry": 0.25, "isotope": "17O", "quadrupole_coupling_size_MHz": 9.43, "highest_NQR_line_MHz": 2.79}, "O2": {"Vzz_1e21_V_per_m2": 14.6, "asymmetry": 0.27, "isotope": "17O", "quadrupole_coupling_size_MHz": 9.01, "highest_NQR_line_MHz": 2.67}}}, "ground_state": {"method": "r²SCAN", "program": "dft", "energy_above_hull_meV_per_atom": 13, "magnetic_order": "none"}, "notes_on_the_results": {"notes": ["Among the atoms of As, Vzz lies along 3 different directions.", "By Löwdin's projections, As's p orbital along the axis of Vzz holds 0.66 electrons, and the two across it 0.65 each on average. These counts move charge from anions to cations, so they compare only between sites with like neighbours, and to about 0.03 electron. In our tests an imbalance of under 0.2 electron followed the gradient poorly.", "The remaining notes are on the crystal's structure and ground state.", "The crystal lies 13 meV per atom above another structure of this formula, one built by analogy with a form of KSn₂P₃O₁₂, in space group R-3."]}, "run_times": {"this_property": ["r²SCAN single point with electric field gradients (36 atoms, 108 k-points): 11 s on 16 vCPUs (AMD EPYC).", "r²SCAN single point (36 atoms, 108 k-points): 20 s on 16 vCPUs (AMD EPYC).", "Together these used 8.3 vCPU-minutes."]}}